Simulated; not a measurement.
{"formula": "Rb2AgCrS4", "space_group": "Fddd", "property": "magnetic ground state among collinear orders", "method": {"name": "r²SCAN+rVV10", "program": "dft", "known_error": "On insulators without a U in our tests, it told rightly whether a magnet has a net moment or is an antiferromagnet in 124 of 135, missed measured ordered moments by 0.4 μB on average, and gave an order to 9 of 22 that really have none. Its competing phases and elements may have used any of our builds. Put on one zero, their energies agreed within 0.13 meV per atom in nine of ten, but about one magnetic run in fifty ended in another state."}, "notes": ["The moments are spins alone, and a site's is that within a sphere whose radius is about 0.4 of its atom's shortest bond."], "caution": "Some of these results are doubtful; see the notes after them.", "structure": {"origin_choice": 2, "cell": {"a": 5.888, "b": 13.019, "c": 22.726}, "sites": [["Rb", "16g", 0.125, 0.125, 0.4441], ["Ag", "8a", 0.125, 0.125, 0.125], ["Cr", "8b", 0.125, 0.125, 0.625], ["S", "32h", 0.077, 0.2772, 0.9301]], "relaxed_in": "r²SCAN+rVV10", "starting_structure": "a calculated one, made by putting other elements into a structure from the Materials Project or the Crystallography Open Database and relaxing it with the learned potential PET-OMat"}, "values": {"magnetic_order": "antiferromagnetic", "kind_of_order_is_decided_in_this_method": false, "net_moment_μB_per_formula_unit": 0.0, "site_moments_μB": {"Cr": [1.08, -1.08], "S": [0.03, -0.03]}, "list_of_orders": [{"order": "the ground state's order (spins opposed in none of the Cr–Cr pairs at 5.89 Å, half at 6.71 Å and all at 7.14 Å)", "energy_meV_per_magnetic_atom": -0.6}, {"order": "parallel spins", "energy_meV_per_magnetic_atom": 0}, {"order": "spins opposed in none of the Cr–Cr pairs at 5.89 Å, all at 6.71 Å and none at 7.14 Å", "energy_meV_per_magnetic_atom": 0.1}, {"order": "spins opposed in none of the Cr–Cr pairs at 5.89 Å, half at 6.71 Å and none at 7.14 Å", "energy_meV_per_magnetic_atom": 0.1}, {"order": "spins opposed in all of the Cr–Cr pairs at 5.89 Å, 1/4 at 6.71 Å and half at 7.14 Å", "energy_meV_per_magnetic_atom": 5.7}]}, "ground_state": {"method": "r²SCAN+rVV10", "program": "dft", "energy_above_hull_meV_per_atom": 70}, "notes_on_the_results": {"notes": ["By their coarse meshes of k-points, the list's energies can be several meV off.", "The magnetic order is undecided, since the lowest states are too close to rank with confidence. One of them has a net moment of 1.0 μB per formula unit, and the values are for another. Spins are parallel out to 5.89 Å, and opposed in half of the Cr–Cr pairs at 6.71 Å and in all at 7.14 Å. The spins form alternating (101) layers, 2.9 Å apart.", "This is the lowest state found from 12 collinear starts. The list's distances and energies, per Cr, are from rougher runs with fewer k-points, on the structure relaxed from parallel spins. With the full k-points, and relaxed only where that promised a gain, this state lies 0.5 meV per Cr below parallel spins. Relaxing this order promised next to no gain, so its structure is the one to which the parallel start relaxed. The list leaves out further states, from +6.2 up.", "Calculated moments can open a gap as narrow as this crystal's in one that is really a metal, as r²SCAN's do in TaSe₂, though a real gap may also be wider."]}}